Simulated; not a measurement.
{"formula": "Mg2Te2O7", "space_group": "Cm", "property": "point defect", "of": {"defect": "F on O's site", "site": ["O", "4b", 0.386, 0.1922, 0.6793]}, "method": {"name": "HSE06 supercell at one k-point, with the atoms held where r²SCAN left them after a search in PBEsol, and corrected for its size", "program": "VASP 6.6.1, with our DFT code for the band gap and the permittivities, and pydefect 0.10.1 for the correction"}, "notes": ["VASP then ran HSE06 on three of the defect's structures and on the perfect cell, with the atoms held. Those are the states that were stable in r²SCAN or might become so, and the hybrid hasn't tested any other charge. The valence-band top is the perfect cell's highest level, moved by r²SCAN's step from its k-point to the true top, and the gap of 4.5 eV is HSE06's by our DFT code. These values leave out spin–orbit coupling, which hardly changes the ground state's gap.", "Only the nearest neighbours are listed, so longer bonds may be left out.", "The remaining notes are on the crystal's structure and ground state.", "The gap in r²SCAN is typically 20 to 30% too narrow, by our tests."], "caution": "Some of these results are doubtful; see the notes after them.", "structure": {"cell": {"a": 6.773, "b": 8.132, "c": 5.298, "beta": 96.07}, "sites": [["Mg", "4b", 0, 0.1984, 0], ["Te", "2a", 0.2654, 0, 0.567], ["Te", "2a", 0.7218, 0, 0.371], ["O", "2a", 0.0524, 0, 0.3054], ["O", "2a", 0.0801, 0, 0.8094], ["O", "2a", 0.4293, 0, 0.2801], ["O", "4b", 0.2349, 0.3285, 0.1356], ["O", "4b", 0.386, 0.1922, 0.6793]], "relaxed_in": "r²SCAN", "starting_structure": "a calculated one from the Alexandria database"}, "values": {"host_band_gap_eV": 4.49, "stable_charges": [1, -1], "transition_levels": [{"charges": "+1/-1", "above_valence_band_eV": 2.35, "below_conduction_band_eV": 2.14}]}, "ground_state": {"method": "r²SCAN", "program": "our DFT code", "energy_above_hull_meV_per_atom": 59, "magnetic_order": "none"}, "notes_on_the_results": {"notes": ["Charges from +1 to −1 were calculated, in a supercell of 66 atoms whose images lie 9.7 Å apart. There, at one mean-value k-point, away from Γ, VASP relaxed 14 defect structures with PBEsol, and then, with r²SCAN, the best at each charge that the defect held. A relaxation stops, often at its first step in the second functional, once it is predicted to gain under 4 meV more in the first or 8 meV in the second, and that gain is counted. One that runs out of steps may have up to 50 meV left. The size correction (after Kumagai and Oba) uses a static permittivity of 6.9 to 15.8 by axis. Of three sites it is on the one that is lowest at a charge of +1, by 0.08 and 0.36 eV in PBEsol. Its other charges were started only there, and on another site its levels may differ. Of the five sites that O has, only three were calculated.", "As the Fermi level rises through the gap, the defect's charge goes from +1 to −1. (+1/−1) lies 2.35 eV above the valence-band top and 2.14 eV below the conduction-band bottom. It takes more than one electron at once (negative U), and there the charge 0 lies 0.18 eV higher.", "Counting from the valence-band top, the study from r²SCAN's energies, in the same gap, has (+1/−1) at 2.34 eV.", "At a charge of +1, it has 1 Te at 1.99 Å and 1 Mg at 2.07 Å, where O had 1 Te at 1.83 Å and 1 Mg at 2.00 Å. At a charge of −1, it has 1 Mg at 1.93 Å, where O had 1 Te at 1.83 Å and 1 Mg at 2.00 Å (of which 1 Te is now 2.69 Å away), and lies 1.1 Å off the site.", "HSE06 often makes so wide a gap too narrow, by a few tenths of an eV or, in the widest, by over 2 eV, so levels may lie further from one edge or both than is given, and one just inside the true gap may be missed."], "on_the_method": {"known_error": "Twenty donors' levels were 0.13 eV from measured ones on average, but the eight deeper than 0.1 eV were 0.3 off and the worst 1.2."}}, "run_times": {"this_property": ["Our DFT code, r²SCAN single point (11 atoms, 75 k-points): 12 s on 4 vCPUs (Intel Xeon).", "Our DFT code, HSE06 single point with band energies (11 atoms, 42 k-points, bands at 1 k-point): 25 s on 16 vCPUs (AMD EPYC).", "Our DFT code, r²SCAN single point with band energies (11 atoms, 144 k-points, bands at 4 k-points): 15 s on 4 vCPUs (Intel Xeon).", "Our DFT code, r²SCAN DFPT Γ-point phonons, permittivity and Born charges with their ground state (11 atoms, 75 k-points, further k-points of its own for the field's response): 18 s on 16 vCPUs (AMD EPYC).", "pydefect, finite-size charge corrections, 15 runs: 2 to 3 s each on 4 vCPUs, summing to 34 s.", "Its runs, timed or not, include those on the perfect crystal, and the semilocal search for the defect's structures."]}}